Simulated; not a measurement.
{"formula": "CaZn9Al2", "space_group": "I4_1/amd", "property": "electric field gradients and quadrupole couplings", "method": {"name": "r²SCAN", "program": "dft", "known_error": "In our tests on 74 crystals, 83 quadrupole couplings of various elements lay typically 10% from the measured ones, and within 25% four times in five, though small ones can be far off."}, "notes": ["The gradients are for atoms at rest. Vzz is the tensor's principal value of largest size. A coupling is the size of eQVzz/h, for the isotope's tabulated quadrupole moment Q (Stone, IAEA, INDC(NDS)-0833, 2021). A site's number counts its element's sites in the structure's order."], "caution": "Some of these results are doubtful; see the notes after them.", "structure": {"origin_choice": 2, "cell": {"a": 10.519, "c": 6.95}, "sites": [["Ca", "4a", 0, 0.75, 0.125], ["Zn", "4b", 0, 0.25, 0.375], ["Zn", "32i", 0.1217, 0.0433, 0.1747], ["Al", "8d", 0, 0, 0.5]], "relaxed_in": "r²SCAN", "starting_structure": "a calculated one from the Alexandria database"}, "values": {"sites": {"Ca": {"Vzz_1e21_V_per_m2": 0.22, "asymmetry": 0.0, "isotope": "43Ca", "quadrupole_coupling_size_MHz": 0.221, "highest_NQR_line_MHz": 0.047}, "Zn1": {"Vzz_1e21_V_per_m2": -0.39, "asymmetry": 0.0, "isotope": "67Zn", "quadrupole_coupling_size_MHz": 1.14, "highest_NQR_line_MHz": 0.343}, "Zn2": {"Vzz_1e21_V_per_m2": -2.03, "asymmetry": 0.77, "isotope": "67Zn", "quadrupole_coupling_size_MHz": 6.0, "highest_NQR_line_MHz": 1.65}, "Al": {"Vzz_1e21_V_per_m2": -1.45, "asymmetry": 0.67, "Vzz_axis": "at right angles to c", "isotope": "27Al", "quadrupole_coupling_size_MHz": 5.15, "highest_NQR_line_MHz": 1.44}}}, "ground_state": {"method": "r²SCAN", "program": "dft", "energy_above_hull_meV_per_atom": 39, "magnetic_order": "none"}, "notes_on_the_results": {"notes": ["By Löwdin's projections, Al's p orbital along the axis of Vzz holds 1.24 electrons, and the two across it 1.16 each on average. These counts move charge from anions to cations, so they compare only between sites with like neighbours, and to about 0.03 electron. In our tests an imbalance of under 0.2 electron followed the gradient poorly.", "At Ca, Zn1 and Zn2, a coarser mesh of k-points may change the gradient by up to a quarter, or by 0.04 × 10²¹ V/m² where it is small."]}, "run_times": {"this_property": ["r²SCAN single point with electric field gradients, 2 runs (24 atoms): 17 s (256 k-points) and 39 s (500 k-points) on 16 vCPUs (Intel Xeon).", "r²SCAN single point (24 atoms, 256 k-points): 14 s on 16 vCPUs (AMD EPYC).", "Together these used 19 vCPU-minutes."]}}